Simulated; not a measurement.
{"formula": "Pb7O4(BO3)Br3", "space_group": "C2/c", "property": "relaxed structure and ground state", "method": {"name": "PBEsol", "program": "VASP 6.6.1", "in_general": "The crystal is relaxed with density functional theory in VASP, a plane-wave PAW code, using PBEsol, a GGA functional, with spin. DFT starts from a learned potential's guess (PET-MAD or PET-OMat) where that lies near the starting structure, and from the starting structure too where the guess goes far. A few collinear magnetic orders are tried wherever a moment survives, and the relaxation keeps the starting symmetry unless such an order lowers it. All this is at 0 K, for perfectly ordered crystals, without zero-point energy, spin–orbit coupling, a Hubbard U or long-range dispersion forces. VASP gives the energies, forces and stresses, and our own optimiser moves the atoms and the cell, with the stress corrected for the finite cutoff.", "caveats": ["Spin–orbit coupling, which is left out, may narrow this gap. In our tests on 186 insulators with lead, pooled over methods from PBE and r²SCAN to hybrids and G₀W₀, it took 0.3 eV off the gap in the median, and up to 1.4."]}, "values": {"volume_Å3_per_atom": 21.1, "density_g_per_cm3": 7.92, "formation_energy_eV_per_atom": -1.309, "band_gap_eV": 1.71, "least_direct_gap_eV": 1.75, "magnetic_order": "none"}, "structure": {"cell": {"a": 16.144, "b": 8.915, "c": 21.277, "beta": 97.06}, "sites": [["Pb", "8f", 0.0331, 0.1532, 0.9475], ["Pb", "8f", 0.0372, 0.2406, 0.1151], ["Pb", "8f", 0.113, 0.461, 0.5141], ["Pb", "8f", 0.1139, 0.366, 0.6823], ["Pb", "8f", 0.141, 0.2328, 0.2832], ["Pb", "8f", 0.1907, 0.0645, 0.5764], ["Pb", "8f", 0.2295, 0.166, 0.856], ["B", "8f", 0.2176, 0.0011, 0.7141], ["O", "8f", 0.0152, 0.3475, 0.0189], ["O", "8f", 0.0643, 0.0457, 0.0501], ["O", "8f", 0.1019, 0.2605, 0.5873], ["O", "8f", 0.1417, 0.4243, 0.1229], ["O", "8f", 0.1901, 0.1128, 0.1725], ["O", "8f", 0.2309, 0.0317, 0.2784], ["O", "8f", 0.2302, 0.1439, 0.6925], ["Br", "4c", 0.25, 0.25, 0], ["Br", "4e", 0, 0.9696, 0.25], ["Br", "8f", 0.0769, 0.4608, 0.8475], ["Br", "8f", 0.1691, 0.1417, 0.4171]], "relaxed_in": "PBEsol", "starting_structure": "a measured one from the Crystallography Open Database", "before_relaxation": {"space_group": "C2/c", "cell": {"a": 16.197, "b": 8.928, "c": 21.278, "beta": 97.88}, "sites": [["Pb", "8f", 0.0327, 0.1523, 0.9465], ["Pb", "8f", 0.0384, 0.2387, 0.1143], ["Pb", "8f", 0.1122, 0.4602, 0.5144], ["Pb", "8f", 0.1144, 0.3654, 0.6833], ["Pb", "8f", 0.1393, 0.2347, 0.2827], ["Pb", "8f", 0.1901, 0.0647, 0.5756], ["Pb", "8f", 0.2295, 0.1655, 0.8533], ["B", "8f", 0.2165, 0.0036, 0.716], ["O", "8f", 0.0158, 0.3455, 0.0181], ["O", "8f", 0.066, 0.0442, 0.0491], ["O", "8f", 0.1024, 0.2611, 0.5892], ["O", "8f", 0.1428, 0.4212, 0.1253], ["O", "8f", 0.1899, 0.1037, 0.1706], ["O", "8f", 0.2286, 0.0388, 0.279], ["O", "8f", 0.2336, 0.1463, 0.6986], ["Br", "4c", 0.25, 0.25, 0], ["Br", "4e", 0, 0.9516, 0.25], ["Br", "8f", 0.0765, 0.4611, 0.8505], ["Br", "8f", 0.1693, 0.1418, 0.417]]}}, "measured": ["Measured at an unlisted temperature: a = 16.197 Å, b = 8.928 Å, c = 21.278 Å and β = 97.88° (Dong et al., Inorganic Chemistry, 2013; COD 4336254). The relaxed volume is 0.3% smaller. In the measured cell, the relaxed fractional coordinates put every atom within 0.17 Å of its measured place."], "notes_on_the_results": {"notes": ["Relaxed Pb₇O₄(BO₃)Br₃: space group C2/c, 72 atoms in the primitive cell, 21.10 Å³ per atom, 7.92 g/cm³", "Neighbours: Pb1 has 4 O at 2.35 to 2.41 Å, 3 Br (1 at 3.54, 1 at 3.59 and 1 at 3.65 Å) and 6 Pb at 3.64 to 3.88 Å [1 more Br at 4.31 Å]. Pb2 has 4 O (3 at 2.25 to 2.34 and 1 at 2.85 Å), 3 Br (1 at 3.39, 1 at 3.43 and 1 at 3.85 Å) and 9 Pb at 3.64 to 3.96 Å [1 more Br at 4.46 Å]. Pb3 has 4 O at 2.33 to 2.52 Å and 4 Br at 3.43 to 3.75 Å. Pb4 has 4 O (2 at 2.22 to 2.33 and 2 at 2.70 to 2.72 Å, the nearest two 81° apart), 3 Br (1 at 3.18, 1 at 3.73 and 1 at 3.88 Å) and 6 Pb at 3.68 to 4.03 Å [1 more Br at 4.31 Å]. Pb5 has 3 O (1 at 2.32, 1 at 2.35 and 1 at 2.79 Å, the nearest two 80° apart) and 3 Br (1 at 2.94 and 2 at 3.28 Å). Pb6 has 4 O (2 at 2.27 to 2.29 and 2 at 2.57 to 2.59 Å, the nearest two 79° apart) and 3 Br (1 at 3.43, 1 at 3.44 and 1 at 3.45 Å) [1 more Br at 4.01 Å]. Pb7 has 3 O (1 at 2.22, 1 at 2.42 and 1 at 2.48 Å) and 3 Br (1 at 3.13, 1 at 3.24 and 1 at 3.59 Å) [1 more O at 3.49 Å]. B has 3 O (2 at 1.38 and 1 at 1.39 Å). O1, O2 and O3 have 4 Pb at 2.22 to 2.41 Å. O4 has 4 Pb at 2.22 to 2.52 Å. O5 has 1 B at 1.38 Å and 4 Pb at 2.48 to 2.85 Å. O6 and O7 have 1 B at 1.38 to 1.39 Å and 3 Pb at 2.32 to 2.72 Å. Br1 has 8 Pb at 3.13 to 3.65 Å. Br2 has 6 Pb (2 at 3.28, 2 at 3.85 and 2 at 3.88 Å, the nearest two 89° apart). Br3 has 7 Pb at 3.18 to 3.73 Å. Br4 has 6 Pb at 2.94 to 3.54 Å. The shortest Pb–B distance is 2.91 Å.", "Formation energy: −1.309 eV per atom, from fcc Pb (space group Fm-3m), α-rhombohedral B (space group R-3m), O₂ molecules and solid Br₂ (space group Cmce).", "Magnetism: no moments survive from a start with parallel spins.", "Band gap (PBEsol): 1.71 eV, indirect, from a point near k = (0.13, 0.4, 0) to Γ. At their nearest, the two edges' k-points lie 0.29 Å⁻¹ apart. The least direct gap is 1.75 eV, at Γ. Spin–orbit coupling, which is left out, may narrow this gap. In our tests on 186 insulators with lead, pooled over methods from PBE and r²SCAN to hybrids and G₀W₀, it took 0.3 eV off the gap in the median, and up to 1.4. Here k is in the reciprocal axes of the conventional cell."]}, "run_times": {"this_calculation": ["The learned potential PET-MAD, first guess at the structure, which DFT may not use (72 atoms): 17 s on 4 vCPUs (AMD EPYC).", "VASP, PBEsol single point (72 atoms, 4 k-points, spin-polarised, light settings): 19 min on 32 vCPUs (Intel Xeon).", "The learned potential PET-OMat, finite-difference Hessian to precondition DFT's relaxation, 2 runs (72 atoms): 17 to 27 s each on 4 vCPUs.", "VASP, PBEsol relaxation, 2 runs (72 atoms): 71 min (4 k-points, 6 steps) and 88 min (16 k-points, 3 steps) on 32 vCPUs (Intel Xeon).", "VASP, PBEsol single point with band energies (72 atoms, 9 k-points, bands at 46 k-points): 2.0 h on 32 vCPUs (AMD EPYC).", "Together these used 159 vCPU-hours."]}}